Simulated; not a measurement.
{"formula": "Ba2BiVO6", "space_group": "Cmc2_1", "property": "Seebeck coefficient against doping and temperature", "of": {"carriers": "holes"}, "method": {"name": "Boltzmann equation at a constant relaxation time, on HSE06's bands with spin–orbit coupling, as our own script fitted them to its levels and r²SCAN's", "program": "The DFT code and BoltzTraP2 26.3.1", "known_error": "In our only tests with gaps over 1 eV in r²SCAN, on three oxides and TiCoSb, whose gaps reach 2.2 eV, it fell short of all 14 measured coefficients, typically by a third."}, "notes": ["BoltzTraP2 interpolated the bands from 233 k-points that symmetry leaves distinct, and misses further points near the edges by about 1 meV.", "Each mass is that of one parabolic band with as many holes and the same conductivity or Seebeck coefficient.", "While one sign of carrier conducts, the coefficient depends on how the relaxation time changes with energy, and not on its length. The second set of values has scattering in proportion to the density of states, which in doped crystals missed measurements by more, nearly always falling short, and sometimes had the wrong sign.", "The highest power factor is sought among the dopings of 10¹⁷ to 10²¹ per cm³ that give the coefficient the carriers' own sign, and leave the Fermi level within 0.5 eV of the gap.", "Doping only moves the Fermi level in the static crystal's bands, which is crude at 10²¹ per cm³. Phonon drag and polarons are left out, and whether the crystal can be so doped or so heated isn't calculated.", "The remaining notes are on the crystal's structure and ground state.", "With spin–orbit coupling a gap in r²SCAN is usually too narrow, so it needn't be nearer the real one than the gap without."], "caution": "Some of these results are doubtful; see the notes after them.", "values": {"net_doping_per_cm3": [1e+18, 1e+19, 1e+20, 1e+21], "seebeck_coefficient_microvolt_per_K": {"300 K": [702, 503, 304, 103], "600 K": [743, 544, 345, 140], "900 K": [763, 564, 365, 159]}, "seebeck_coefficient_with_scattering_by_density_of_states_microvolt_per_K": {"300 K": [726, 528, 332, 146], "600 K": [787, 589, 390, 183], "900 K": [808, 609, 410, 202]}, "seebeck_coefficient_by_axis_microvolt_per_K": {"a": {"300 K": [647, 448, 247, 12], "600 K": [667, 468, 267, 43], "900 K": [686, 487, 287, 78]}, "b": {"300 K": [643, 444, 243, 7], "600 K": [665, 467, 266, 45], "900 K": [698, 499, 300, 109]}, "c": {"300 K": [708, 510, 311, 108], "600 K": [748, 549, 350, 143], "900 K": [766, 567, 368, 161]}}, "conductivity_over_relaxation_time_1e18_per_ohm_m_s": {"300 K": [0.0061, 0.061, 0.61, 5.8], "600 K": [0.0059, 0.059, 0.59, 5.8], "900 K": [0.0058, 0.058, 0.58, 5.7]}, "conductivity_over_relaxation_time_by_axis_1e18_per_ohm_m_s": {"a": {"300 K": [0.00076, 0.0075, 0.072, 0.4], "600 K": [0.00042, 0.0042, 0.041, 0.24], "900 K": [0.00029, 0.0029, 0.028, 0.18]}, "b": {"300 K": [0.0012, 0.012, 0.11, 0.58], "600 K": [0.00064, 0.0064, 0.061, 0.36], "900 K": [0.00044, 0.0044, 0.043, 0.29]}, "c": {"300 K": [0.016, 0.16, 1.6, 16], "600 K": [0.017, 0.17, 1.7, 17], "900 K": [0.017, 0.17, 1.7, 17]}}, "fermi_level_below_the_valence_band_top_eV": {"300 K": [-0.16, -0.1, -0.04, 0.05], "600 K": [-0.35, -0.23, -0.11, 0.04], "900 K": [-0.55, -0.37, -0.19, 0.02]}, "conductivity_mass_in_electron_masses": {"300 K": [4.6, 4.6, 4.6, 4.9], "600 K": [4.8, 4.8, 4.8, 4.9], "900 K": [4.9, 4.9, 4.9, 4.9]}, "seebeck_mass_in_electron_masses": {"300 K": [5.0, 5.0, 4.9, 3.7], "600 K": [3.5, 3.4, 3.4, 2.8], "900 K": [2.7, 2.7, 2.6, 2.2]}, "highest_power_factor_over_relaxation_time_1e10_W_per_m_K2_s": {"300 K": 8.1, "600 K": 12, "900 K": 15}, "doping_at_that_power_factor_per_cm3": {"300 K": 4e+20, "600 K": 6e+20, "900 K": 8e+20}, "seebeck_coefficient_at_that_power_factor_microvolt_per_K": {"300 K": 181, "600 K": 186, "900 K": 184}, "gap_of_these_bands_eV": 3.75}, "structure": {"cell": {"a": 10.048, "b": 12.805, "c": 5.86}, "sites": [["Ba", "8b", 0.1977, 0.1117, 0], ["Bi", "4a", 0, 0.4232, 0.0227], ["V", "4a", 0, 0.1873, 0.4526], ["O", "4a", 0, 0.062, 0.3463], ["O", "4a", 0, 0.1909, 0.7442], ["O", "8b", 0.1338, 0.4943, 0.7621], ["O", "8b", 0.139, 0.2454, 0.3405]], "relaxed_in": "r²SCAN", "starting_structure": "a calculated one from the Open Quantum Materials Database"}, "ground_state": {"method": "r²SCAN", "program": "dft", "energy_above_hull_meV_per_atom": 44, "magnetic_order": "none"}, "notes_on_the_results": {"notes": ["The bands are r²SCAN's, corrected by a fit to HSE06's own levels at 36 k-points. Near the edges the fit misses a point that is left out of it by about 3 meV, on average.", "The bands have a gap of 3.75 eV, against a gap of 3.04 eV in r²SCAN with spin–orbit coupling.", "Within 0.3 eV of their top, the valence bands have maxima at the zone-boundary point k = (0, 1, 0) (one valley). Here k is in the reciprocal axes of the conventional cell. Valleys with a barrier of under 15 meV between them count as one.", "The values without an axis are for grains of all orientations side by side. It can conduct under 5% as well along a and along b as it does at best, so the coefficient there is of little use.", "The remaining notes are on the crystal's structure and ground state.", "Without spin–orbit coupling, a wide gap in r²SCAN of an oxide of Bi is typically within about 10% of the measured edge of absorption."]}, "run_times": {"this_property": ["r²SCAN+SOC single point with band energies, 7 runs (20 atoms, 32 k-points): from 14 s (bands at 6 k-points) to 2.4 min (bands at 55 k-points) on 16 vCPUs, summing to 6.8 min.", "Gaussian-process model of a hybrid's correction to the bands, 3 runs: 2 to 3 s each on 4 vCPUs (AMD EPYC), summing to 8 s.", "HSE06+SOC single point with band energies, 3 runs (20 atoms, 12 k-points, light settings): from 3.0 min to 4.5 min (both of those: bands at 9 k-points) on 32 vCPUs (Intel Xeon), summing to 12 min.", "BoltzTraP2, band interpolation and Boltzmann transport (20 atoms, 22 bands, 233 irreducible k-points): 8 s on 4 vCPUs (AMD EPYC).", "BoltzTraP2, band interpolation and search for valleys (20 atoms, 22 bands, 233 irreducible k-points): 3 s on 4 vCPUs (AMD EPYC).", "Together these used 8.2 vCPU-hours."]}}